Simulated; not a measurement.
{"formula": "Mg2Ti3O8", "space_group": "P6_3mc", "property": "infrared spectrum", "method": {"name": "r²SCAN, from the harmonic vibrations at Γ and the Born charges", "program": "dft", "known_error": "In our tests of r²SCAN on 200 measured infrared and Raman lines of 41 crystals, half of the frequencies were within 1.6% and nine in ten within 7%, soft ones worst, but no intensity was compared with a measurement."}, "notes": ["By symmetry, the optical modes are 13E2, seen in Raman spectra alone; 9A1 + 12E1, seen in both Raman and infrared spectra; and 3A2 + 10B1 + 3B2, seen in neither.", "Only a few kinds of bond are examined in naming a mode's motion, so it may also stretch others.", "The lines are at their harmonic, transverse frequencies, and a negative one is imaginary. Stability away from Γ wasn't calculated. Intensities are areas, averaged over directions and for a mole of the formula as it's written. A relative one has the largest as 100, and is null where symmetry forbids the line. Brackets give the direction of the field that is absorbed. Only the main shares of the kinetic energy are given.", "The remaining notes are on the crystal's structure and ground state.", "In a wide-gap oxide of Ti, V, Nb, Ta, Mo or W, the gap in r²SCAN is typically 0 to 15% below the measured edge of absorption, by our tests."], "caution": "Some of these results are doubtful; see the notes after them.", "values": {"infrared_active_lines": 21, "strongest_line_cm-1": null, "as_calculated_for_the_unstable_structure": {"strongest_line_cm-1": 171, "its_intensity_km_per_mol": 6053, "total_intensity_km_per_mol": 16720, "highest_polar_longitudinal_frequency_cm-1": 767, "lines": [{"frequency_cm-1": -84, "symmetry": "B2", "relative_intensity": null, "raman_active": false, "kinetic_energy": "Ti 98%", "motion": "stretches Ti–O"}, {"frequency_cm-1": -83, "symmetry": "A2", "relative_intensity": null, "raman_active": false, "kinetic_energy": "Ti 98%", "motion": "stretches Ti–O"}, {"frequency_cm-1": 87, "symmetry": "E2", "relative_intensity": null, "raman_active": true, "kinetic_energy": "Ti 83%"}, {"frequency_cm-1": 96, "symmetry": "E1 (⊥ c)", "relative_intensity": 24, "raman_active": true, "kinetic_energy": "Ti 94%"}, {"frequency_cm-1": 107, "symmetry": "E2", "relative_intensity": null, "raman_active": true, "kinetic_energy": "Ti 86%"}, {"frequency_cm-1": 161, "symmetry": "B1", "relative_intensity": null, "raman_active": false, "kinetic_energy": "Ti 55%, O 37%"}, {"frequency_cm-1": 171, "symmetry": "E1 (⊥ c)", "relative_intensity": 100, "raman_active": true, "kinetic_energy": "Ti 63%, O 25%", "motion": "stretches Ti–O"}, {"frequency_cm-1": 189, "symmetry": "E2", "relative_intensity": null, "raman_active": true, "kinetic_energy": "O 55%, Ti 25%, Mg 20%", "motion": "stretches Ti–O"}, {"frequency_cm-1": 222, "symmetry": "E2", "relative_intensity": null, "raman_active": true, "kinetic_energy": "O 52%, Mg 40%"}, {"frequency_cm-1": 250, "symmetry": "A1 (∥ c)", "relative_intensity": 2, "raman_active": true, "kinetic_energy": "Mg 64%, O 33%"}, {"frequency_cm-1": 250, "symmetry": "E1 (⊥ c)", "relative_intensity": 3, "raman_active": true, "kinetic_energy": "O 77%, Mg 18%"}, {"frequency_cm-1": 259, "symmetry": "E2", "relative_intensity": null, "raman_active": true, "kinetic_energy": "O 44%, Mg 32%, Ti 24%"}, {"frequency_cm-1": 285, "symmetry": "B1", "relative_intensity": null, "raman_active": false, "kinetic_energy": "Mg 85%"}, {"frequency_cm-1": 292, "symmetry": "E1 (⊥ c)", "relative_intensity": 62, "raman_active": true, "kinetic_energy": "O 55%, Mg 42%"}, {"frequency_cm-1": 302, "symmetry": "A2", "relative_intensity": null, "raman_active": false, "kinetic_energy": "O 99%", "motion": "stretches Ti–O"}, {"frequency_cm-1": 309, "symmetry": "E2", "relative_intensity": null, "raman_active": true, "kinetic_energy": "O 65%, Mg 34%"}, {"frequency_cm-1": 316, "symmetry": "E1 (⊥ c)", "relative_intensity": 22, "raman_active": true, "kinetic_energy": "O 74%"}, {"frequency_cm-1": 319, "symmetry": "B2", "relative_intensity": null, "raman_active": false, "kinetic_energy": "O 99%", "motion": "stretches Ti–O"}, {"frequency_cm-1": 336, "symmetry": "A1 (∥ c)", "relative_intensity": 12, "raman_active": true, "kinetic_energy": "Mg 79%, O 19%", "motion": "stretches Mg–O"}, {"frequency_cm-1": 345, "symmetry": "E1 (⊥ c)", "relative_intensity": 6, "raman_active": true, "kinetic_energy": "Mg 60%, O 36%"}, {"frequency_cm-1": 353, "symmetry": "B1", "relative_intensity": null, "raman_active": false, "kinetic_energy": "O 87%"}, {"frequency_cm-1": 357, "symmetry": "B1", "relative_intensity": null, "raman_active": false, "kinetic_energy": "Mg 73%, O 24%"}, {"frequency_cm-1": 367, "symmetry": "E2", "relative_intensity": null, "raman_active": true, "kinetic_energy": "O 66%, Mg 21%", "motion": "stretches Mg–O"}, {"frequency_cm-1": 391, "symmetry": "A1 (∥ c)", "relative_intensity": 0, "raman_active": true, "kinetic_energy": "O 56%, Mg 25%, Ti 19%"}, {"frequency_cm-1": 393, "symmetry": "B2", "relative_intensity": null, "raman_active": false, "kinetic_energy": "O 98%", "motion": "stretches Ti–O"}, {"frequency_cm-1": 405, "symmetry": "A2", "relative_intensity": null, "raman_active": false, "kinetic_energy": "O 98%", "motion": "stretches Ti–O"}, {"frequency_cm-1": 416, "symmetry": "E1 (⊥ c)", "relative_intensity": 1, "raman_active": true, "kinetic_energy": "O 82%", "motion": "stretches Ti–O"}, {"frequency_cm-1": 427, "symmetry": "E2", "relative_intensity": null, "raman_active": true, "kinetic_energy": "O 90%", "motion": "stretches Ti–O"}, {"frequency_cm-1": 459, "symmetry": "E1 (⊥ c)", "relative_intensity": 0, "raman_active": true, "kinetic_energy": "O 62%, Ti 28%", "motion": "stretches Ti–O"}, {"frequency_cm-1": 462, "symmetry": "E2", "relative_intensity": null, "raman_active": true, "kinetic_energy": "O 90%"}, {"frequency_cm-1": 474, "symmetry": "A1 (∥ c)", "relative_intensity": 7, "raman_active": true, "kinetic_energy": "O 89%"}, {"frequency_cm-1": 493, "symmetry": "E1 (⊥ c)", "relative_intensity": 0, "raman_active": true, "kinetic_energy": "O 93%"}, {"frequency_cm-1": 501, "symmetry": "B1", "relative_intensity": null, "raman_active": false, "kinetic_energy": "O 72%, Ti 16%"}, {"frequency_cm-1": 504, "symmetry": "E2", "relative_intensity": null, "raman_active": true, "kinetic_energy": "O 67%, Ti 18%, Mg 15%"}, {"frequency_cm-1": 541, "symmetry": "A1 (∥ c)", "relative_intensity": 11, "raman_active": true, "kinetic_energy": "Ti 56%, O 36%"}, {"frequency_cm-1": 555, "symmetry": "B1", "relative_intensity": null, "raman_active": false, "kinetic_energy": "Ti 57%, O 42%"}, {"frequency_cm-1": 556, "symmetry": "A1 (∥ c)", "relative_intensity": 0, "raman_active": true, "kinetic_energy": "O 89%", "motion": "stretches Mg–O"}, {"frequency_cm-1": 559, "symmetry": "E2", "relative_intensity": null, "raman_active": true, "kinetic_energy": "O 83%, Mg 16%", "motion": "stretches Mg–O"}, {"frequency_cm-1": 561, "symmetry": "E1 (⊥ c)", "relative_intensity": 4, "raman_active": true, "kinetic_energy": "O 78%, Mg 22%", "motion": "stretches Mg–O"}, {"frequency_cm-1": 596, "symmetry": "B1", "relative_intensity": null, "raman_active": false, "kinetic_energy": "O 86%", "motion": "stretches Mg–O"}, {"frequency_cm-1": 599, "symmetry": "A1 (∥ c)", "relative_intensity": 4, "raman_active": true, "kinetic_energy": "Ti 55%, O 45%", "motion": "stretches Ti–O"}, {"frequency_cm-1": 601, "symmetry": "E1 (⊥ c)", "relative_intensity": 11, "raman_active": true, "kinetic_energy": "O 75%, Ti 25%", "motion": "stretches Ti–O"}, {"frequency_cm-1": 601, "symmetry": "E2", "relative_intensity": null, "raman_active": true, "kinetic_energy": "O 68%, Ti 29%", "motion": "stretches Ti–O"}, {"frequency_cm-1": 609, "symmetry": "B1", "relative_intensity": null, "raman_active": false, "kinetic_energy": "O 79%, Ti 19%", "motion": "stretches Ti–O"}, {"frequency_cm-1": 644, "symmetry": "A1 (∥ c)", "relative_intensity": 3, "raman_active": true, "kinetic_energy": "O 93%", "motion": "stretches Ti–O and Mg–O"}, {"frequency_cm-1": 671, "symmetry": "E1 (⊥ c)", "relative_intensity": 1, "raman_active": true, "kinetic_energy": "O 99%", "motion": "stretches Ti–O"}, {"frequency_cm-1": 674, "symmetry": "E2", "relative_intensity": null, "raman_active": true, "kinetic_energy": "O 95%", "motion": "stretches Ti–O"}, {"frequency_cm-1": 699, "symmetry": "B1", "relative_intensity": null, "raman_active": false, "kinetic_energy": "O 82%", "motion": "stretches Ti–O and Mg–O"}, {"frequency_cm-1": 702, "symmetry": "A1 (∥ c)", "relative_intensity": 0, "raman_active": true, "kinetic_energy": "O 99%", "motion": "stretches Ti–O and Mg–O"}, {"frequency_cm-1": 734, "symmetry": "B1", "relative_intensity": null, "raman_active": false, "kinetic_energy": "O 81%, Ti 16%", "motion": "stretches Ti–O and Mg–O"}]}}, "structure": {"cell": {"a": 5.915, "c": 9.341}, "sites": [["Mg", "2b", "1/3", "2/3", 0], ["Mg", "2b", "1/3", "2/3", 0.3931], ["Ti", "6c", 0.1628, 0.8372, 0.6726], ["O", "2a", 0, 0, 0.0649], ["O", "2b", "1/3", "2/3", 0.7856], ["O", "6c", 0.1634, 0.8366, 0.2713], ["O", "6c", 0.4811, 0.5189, 0.5503]], "relaxed_in": "r²SCAN", "starting_structure": "a calculated one from the Materials Project"}, "ground_state": {"method": "r²SCAN", "program": "dft", "energy_above_hull_meV_per_atom": 48, "magnetic_order": "none"}, "notes_on_the_results": {"notes": ["No line or strength counts as a value, since the structure is unstable.", "The Born charges, as means over directions and each element's atoms, are 2.29 for Mg, 4.99 for Ti and −2.45 for O. A line's dipole needn't follow from the mean Born charges, since their principal values run from 2.42 to 7.41 for Ti and from −3.82 to −1.06 for O.", "An imaginary frequency means that in r²SCAN the crystal would distort along that vibration. Moving the atoms along the vibration at 84i cm⁻¹ would lower the space group to P31c.", "The remaining notes are on the crystal's structure and ground state.", "Learned potentials relaxed some other structures of this formula and put them higher, and DFT didn't calculate them, so one may still be lower."]}, "run_times": {"this_property": ["r²SCAN DFPT Γ-point phonons, permittivity and Born charges with their ground state (26 atoms, 48 k-points, further k-points of its own for the field's response): 72 s on 16 vCPUs (AMD EPYC)."]}}